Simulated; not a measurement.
{"formula": "Ca3Be2(HPO4)2(PO4)2·4H2O", "space_group": "P-1", "property": "electric field gradients and quadrupole couplings", "method": {"name": "r²SCAN", "program": "dft", "known_error": "In our tests on 74 crystals, 83 quadrupole couplings of various elements lay typically 10% from the measured ones, and within 25% four times in five, though small ones can be far off."}, "notes": ["The gradients are for atoms at rest. Vzz is the tensor's principal value of largest size. A coupling is the size of eQVzz/h, for the isotope's tabulated quadrupole moment Q (Stone, IAEA, INDC(NDS)-0833, 2021). A site's number counts its element's sites in the structure's order.", "Our tests had no ²H. Where water or a CH₃, NH₃ or NH₄ group turns, a measured coupling is an average, and can be far smaller.", "The remaining notes are on the crystal's structure and ground state.", "The gap in r²SCAN is typically 20 to 30% too narrow, by our tests."], "caution": "Some of these results are doubtful; see the notes after them.", "structure": {"cell": {"a": 7.04, "b": 7.312, "c": 7.671, "alpha": 101.74, "beta": 94.8, "gamma": 96.66}, "sites": [["Ca", "1a", 0, 0, 0], ["Ca", "2i", 0.0237, 0.2901, 0.6087], ["Be", "2i", 0.4843, 0.7344, 0.4192], ["H", "2i", 0.1705, 0.6505, 0.0308], ["H", "2i", 0.2815, 0.8171, 0.1697], ["H", "2i", 0.2723, 0.3595, 0.9534], ["H", "2i", 0.3718, 0.4814, 0.8324], ["H", "2i", 0.5028, 0.8453, 0.8818], ["P", "2i", 0.2691, 0.3565, 0.3016], ["P", "2i", 0.3164, 0.956, 0.6989], ["O", "2i", 0.0715, 0.4148, 0.332], ["O", "2i", 0.1158, 0.0123, 0.7137], ["O", "2i", 0.1497, 0.7578, 0.1244], ["O", "2i", 0.248, 0.4466, 0.8747], ["O", "2i", 0.2676, 0.2164, 0.1215], ["O", "2i", 0.3063, 0.8056, 0.5247], ["O", "2i", 0.3185, 0.2563, 0.4569], ["O", "2i", 0.365, 0.8634, 0.8627], ["O", "2i", 0.4228, 0.5241, 0.302], ["O", "2i", 0.4739, 0.122, 0.7143]], "relaxed_in": "r²SCAN", "starting_structure": "a measured one from the Crystallography Open Database"}, "values": {"sites": {"Ca1": {"Vzz_1e21_V_per_m2": 4.04, "asymmetry": 0.58, "isotope": "43Ca", "quadrupole_coupling_size_MHz": 3.99, "highest_NQR_line_MHz": 0.825}, "Ca2": {"Vzz_1e21_V_per_m2": -2.1, "asymmetry": 0.66, "isotope": "43Ca", "quadrupole_coupling_size_MHz": 2.07, "highest_NQR_line_MHz": 0.424}, "Be": {"Vzz_1e21_V_per_m2": 0.12, "asymmetry": 0.41, "isotope": "9Be", "quadrupole_coupling_size_MHz": 0.153, "highest_NQR_line_MHz": 0.079}, "H1": {"Vzz_1e21_V_per_m2": 3.35, "asymmetry": 0.11, "isotope": "2H", "quadrupole_coupling_size_MHz": 0.232, "highest_NQR_line_MHz": 0.18}, "H2": {"Vzz_1e21_V_per_m2": 3.43, "asymmetry": 0.1, "isotope": "2H", "quadrupole_coupling_size_MHz": 0.237, "highest_NQR_line_MHz": 0.184}, "H3": {"Vzz_1e21_V_per_m2": 3.35, "asymmetry": 0.11, "isotope": "2H", "quadrupole_coupling_size_MHz": 0.232, "highest_NQR_line_MHz": 0.18}, "H4": {"Vzz_1e21_V_per_m2": 3.48, "asymmetry": 0.09, "isotope": "2H", "quadrupole_coupling_size_MHz": 0.241, "highest_NQR_line_MHz": 0.186}, "H5": {"Vzz_1e21_V_per_m2": 2.86, "asymmetry": 0.11, "isotope": "2H", "quadrupole_coupling_size_MHz": 0.198, "highest_NQR_line_MHz": 0.154}, "P1": {"Vzz_1e21_V_per_m2": -1.57, "asymmetry": 0.8}, "P2": {"Vzz_1e21_V_per_m2": 2.44, "asymmetry": 0.48}, "O1": {"Vzz_1e21_V_per_m2": 7.88, "asymmetry": 0.06, "Vzz_axis": "towards a neighbouring P", "isotope": "17O", "quadrupole_coupling_size_MHz": 4.88, "highest_NQR_line_MHz": 1.46}, "O2": {"Vzz_1e21_V_per_m2": 8.0, "asymmetry": 0.25, "Vzz_axis": "towards a neighbouring P", "isotope": "17O", "quadrupole_coupling_size_MHz": 4.95, "highest_NQR_line_MHz": 1.47}, "O3": {"Vzz_1e21_V_per_m2": -13.1, "asymmetry": 0.81, "Vzz_axis": "at 89° to the line to its nearest atom, an H", "isotope": "17O", "quadrupole_coupling_size_MHz": 8.08, "highest_NQR_line_MHz": 2.21}, "O4": {"Vzz_1e21_V_per_m2": -12.4, "asymmetry": 0.89, "Vzz_axis": "at 89° to the line to its nearest atom, an H", "isotope": "17O", "quadrupole_coupling_size_MHz": 7.7, "highest_NQR_line_MHz": 2.07}, "O5": {"Vzz_1e21_V_per_m2": 7.87, "asymmetry": 0.18, "Vzz_axis": "towards a neighbouring P", "isotope": "17O", "quadrupole_coupling_size_MHz": 4.87, "highest_NQR_line_MHz": 1.45}, "O6": {"Vzz_1e21_V_per_m2": 8.95, "asymmetry": 0.38, "Vzz_axis": "towards a neighbouring P", "isotope": "17O", "quadrupole_coupling_size_MHz": 5.54, "highest_NQR_line_MHz": 1.62}, "O7": {"Vzz_1e21_V_per_m2": 8.85, "asymmetry": 0.35, "Vzz_axis": "towards a neighbouring P", "isotope": "17O", "quadrupole_coupling_size_MHz": 5.48, "highest_NQR_line_MHz": 1.61}, "O8": {"Vzz_1e21_V_per_m2": 12.3, "asymmetry": 0.86, "Vzz_axis": "at 30° to the line to its nearest atom, an H", "isotope": "17O", "quadrupole_coupling_size_MHz": 7.64, "highest_NQR_line_MHz": 2.07}, "O9": {"Vzz_1e21_V_per_m2": 9.4, "asymmetry": 0.25, "Vzz_axis": "towards a neighbouring P", "isotope": "17O", "quadrupole_coupling_size_MHz": 5.82, "highest_NQR_line_MHz": 1.72}, "O10": {"Vzz_1e21_V_per_m2": 9.4, "asymmetry": 0.28, "Vzz_axis": "towards a neighbouring P", "isotope": "17O", "quadrupole_coupling_size_MHz": 5.82, "highest_NQR_line_MHz": 1.72}}}, "ground_state": {"method": "r²SCAN", "program": "dft", "energy_above_hull_meV_per_atom": 0, "magnetic_order": "none"}, "notes_on_the_results": {"notes": ["By Löwdin's projections, O3's p orbital along the axis of Vzz holds 1.90 electrons, and the two across it 1.57 each on average; O4's p orbital along the axis of Vzz holds 1.89 electrons, and the two across it 1.57 each on average; O8's p orbital along the axis of Vzz holds 1.46 electrons, and the two across it 1.80 each on average. These counts move charge from anions to cations, so they compare only between sites with like neighbours, and to about 0.03 electron. In our tests such counts followed large changes of a gradient, but not always those of about 10%.", "Where the asymmetry is near 1, Vzz's sign and axis say little."]}, "run_times": {"this_property": ["r²SCAN single point with electric field gradients (39 atoms, 120 k-points): 19 s on 16 vCPUs (AMD EPYC).", "r²SCAN single point (39 atoms, 120 k-points): 37 s on 16 vCPUs (AMD EPYC).", "Together these used 15 vCPU-minutes."]}}